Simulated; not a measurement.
{"property": "core-level binding energies and their shifts (XPS)", "surface": "α-cristobalite SiO₂(101) with 4.9 single silanols per nm²", "species": "What this step leaves on the surface.", "step": "Next cycle's ligand exchange, on α-cristobalite SiO₂(101) with 4.9 single silanols per nm²: first TaCl₅ binds at O–H and loses Cl as HCl; then H₂O replaces the grafted group's Cl with OH, releasing HCl (four times); and in this step HfCl₄ binds at the grafted group's O–H and loses Cl as HCl", "equation": "Ta–O–H* + HfCl₄ → Ta–O–HfCl₃* + HCl", "notation": "A star marks what is bound to the surface. The atoms before a grafted atom count the surface's hydrogens that its ligands have taken, and it may be bonded to more.", "molecules": ["TaCl₅, tantalum pentachloride", "H₂O, water", "HfCl₄, hafnium tetrachloride", "HCl, hydrogen chloride"], "structure_from": "r²SCAN+rVV10 in our DFT code relaxed it, after a search with a learned potential. In that functional the step's energy is -1.32 eV, where a negative one is downhill. That doesn't show that the step occurs, and the product may have lower forms.", "series": ["Core levels after a step on α-cristobalite SiO₂(101) with 4.9 single silanols per nm²: first TaCl₅ binds at O–H and loses Cl as HCl; then H₂O replaces the grafted group's Cl with OH, releasing HCl (four times); and in this step MCl₄ binds at the grafted group's O–H and loses Cl as HCl, changing the central atom M", "Core levels after a step on α-cristobalite SiO₂(101) with 4.9 single silanols per nm²: first TaCl₅ binds at O–H and loses Cl as HCl; then H₂O replaces the grafted group's Cl with OH, releasing HCl (four times); and in this step HfL₄ binds at the grafted group's O–H and loses L as HL, changing the ligand L", "Core levels after a step on α-cristobalite SiO₂(101) with 4.9 single silanols per nm², at a grafted M–OH: HfCl₄ binds at O–H and loses Cl as HCl, changing the hydroxide or amide that is grafted beneath"], "slab": "The slab was cut from the bulk crystal, with two sheets of tetrahedra. Its lowest layers are held at the bulk's places, and their cut bonds are capped with H. Its top was annealed with the learned potential PET-MAD-S 1.6, and r²SCAN+rVV10 then chose among several forms. Here its cell has 68 O, 32 Si, 18 H, Ta, Hf and 3 Cl in all, on 1.63 nm², which makes 0.61 of the added species per nm².", "definition": "A binding energy is the energy that takes one electron out of that atom's core shell, with the other electrons relaxed and the nuclei held, as in the main line of an X-ray photoelectron spectrum (XPS). It counts from the clean face's vacuum level, with the substrate's own lines held where they are on the clean face, as spectra are aligned in practice. A measured spectrum counts from the sample's Fermi level, and so lies several eV lower, so it's the distances between the lines here, the substrate's included, that compare with one. A shift is this line less the other, so that a positive one is a higher binding energy. Its initial-state part is the change in the depth of the shell's Kohn–Sham level without a hole, and its final-state part is the rest, which is negative where the hole is better screened. Satellites, multiplets and vibrations are left out.", "method": "Plane-wave PAW DFT in VASP 6.6.1, in r²SCAN, HSE06 and PBEsol, all on that one structure, with a cutoff of 450 eV, real-space projectors, Gaussian smearing of 0.05 eV, the Γ point, and the Coulomb kernel cut off across the vacuum. The PAW files are O, Si_GW, H, Ta_pv, Hf_sv_GW and Cl_GW. Each energy is the difference of two self-consistent total energies, with and without the hole (ΔSCF). The hole is spherical and has no spin, and the rest of the core is frozen. The runs have no spin. The electron leaves the slab. Our own classical correction turns the thin slab, with a hole in every cell, into a thick solid with one hole. It treats the hole as a charge in a layered dielectric (after Komsa and Pasquarello, Phys. Rev. Lett. 110, 095505, 2013), whose permittivity is the slab's own answer to a field in r²SCAN. With a hole the bands' fillings are held, with few or no empty bands, so VASP's warnings of too few bands and of their order are expected. The energy is minimised until a step gains under 3 meV, or for at most 16 steps (twice, if those still gain over 30), in PBEsol from the ground state's orbitals, and then in each other functional from the last one's. That aims at the state which grows out of the ground state, though where the hole pulls an empty level down, electrons can drift into it. Charges are Bader's, from critic2, and count the hole's own. They're only a rough guide to a shift, since a hole makes its atom's basin swell, and the border between two atoms of one element moves easily. So a species' gain of Bader electrons overstates what the hole draws from the slab, most of all where its atom is bonded to the surface. A bond here is a distance within about 0.4 Å of the sum of two covalent radii.", "scale": "The calculation gives only differences, so each functional is made to match one measured line of each element, which no shift depends on: Ta 4f7/2 at 21.6 eV from the Fermi level in tantalum (as given by the X-Ray Data Booklet), with HSE06 made to match r²SCAN on TaCl5 gas instead; Hf 4f7/2 at 14.2 eV from the Fermi level in hafnium (as given by the X-Ray Data Booklet), with HSE06 made to match r²SCAN on HfCl4 gas instead; Cl 2p3/2 at 207.39 eV in HCl gas (as given by Beach, 1985); O 1s at 539.9 eV in H2O gas (as given by Ozaki et al., 2016); Si 2p3/2 at 107.1 eV in SiH4 gas (our estimate from the 107.3 eV that Ozaki et al., 2016 give for Si 2p, which we take for the doublet's centre). ", "known_errors": "Our lab check was on OH, water and small molecules on oxides, half of them on TiO₂. r²SCAN missed 14 measured shifts between two lines of one element in one sample by 0.30 eV on average, or 11% of their mean size (HSE06 by 0.31 eV and PBEsol by 0.29 eV), and by 1.1 at most, and had the right sign in 14 of the 14 of 0.2 eV or more. It missed 4 distances between lines of unlike elements by 0.34 eV on average, or 0.16% (HSE06 by 0.26 eV and PBEsol by 0.53 eV), and by 0.5 at most. That met our own marks. It had no case like this one, with such a species on this sort of substrate, so these values' errors may be larger. A transition metal's own line in a compound is less sure: r²SCAN missed 6 measured shifts of Ti, Cr, Fe and Co between gases by 0.45 eV on average, or 18% (HSE06 by 0.30 eV). The scale of Ta and Hf is set in a metallic crystal, and carries over to other materials less well. On such scales r²SCAN's binding energies of gases were off from measurements by -0.1 to +0.1 eV for Sn, -1.2 to -0.3 eV for Ti, -1.1 to -0.3 eV for Cr, +0.3 to +0.4 eV for Fe and +0.2 to +0.9 eV for Co (at most 0.3%), and no other element was tested. A distance between such a line and another element's has that error too, and shifts between like compounds should be surer. On the molecules by which we chose the PAW files, r²SCAN's shifts differed on average from those of all-electron PySCF, whose whole core relaxes, by 0.19 eV for Ta (6%; 3 molecules; 0.07 eV in the final-state part alone), 0.04 eV for Hf (2%; 3 molecules; 0.25 eV in the final-state part alone), 0.09 eV for Cl (3%; 7 molecules; 0.03 eV in the final-state part alone), 0.03 eV for O (2%; 8 molecules; 0.05 eV in the final-state part alone) and 0.18 eV for Si (7%; 6 molecules; 0.11 eV in the final-state part alone). In tests on a few insulators and semiconductors, a line moved by 0.03 eV on average and 0.16 at most with the holes twice as far apart, at the same coverage (21 holes, in PBEsol); by 0.03 eV on average and 0.10 at most with a thicker slab (9 holes, in PBEsol); by 0.01 eV on average and 0.08 at most with a finer k-mesh (15 holes, in PBEsol); by 0.03 eV on average and 0.13 at most with a cutoff of 600 eV and exact projectors (9 holes, in r²SCAN). Between our thin slabs of one compound, the distance of the substrate's own lines from each other varies by up to about 0.4 eV (0.7 in SrTiO₃). No shift of a surface species from a free molecule was checked against measurements, and such a one also has the error of the face's vacuum level. The lines are for this coverage, and include the field of the species in the other cells. In three PBEsol tests outside metals, a quarter of the coverage moved a line by 0.14 to 0.37 eV, or 14 to 27% of the species' change to the vacuum level. A line also depends on its structure: bonds 0.02 Å shorter moved one molecule's Hf 4f by 0.22 eV.", "substrate": {"about": "Its own lines are of a hole on one atom near the clean slab's middle, which is only 4 Å under its outermost atoms, moved by their initial-state shifts to the mean of that element's atoms there.", "binding_energy_eV": {"Si 2p3/2": {"r²SCAN": 108.64, "HSE06": 108.69, "PBEsol": 108.4}, "O 1s": {"r²SCAN": 537.97, "HSE06": 537.95, "PBEsol": 537.94}}, "electronic_permittivity_in_the_slab's_middle_in_r²SCAN": 2.2, "change_of_the_vacuum_level_from_the_clean_face's_in_r²SCAN_eV": -0.09}, "lines": [{"line": "Ta 4f7/2", "atom": "Ta1", "which_is": "Ta in Cl3H4HfO4Ta, bonded to 4 O, and to 2 O of the surface", "atoms_like_it_with_itself": 1, "bond_lengths_ang": {"O": [1.83, 1.88, 2.12, 2.13], "surface O": [1.9, 2.16]}, "height_over_the_clean_face's_outermost_heavy_atom_ang": 1.1, "binding_energy_eV": {"r²SCAN": 33.03, "HSE06": 33.1, "PBEsol": 32.36}, "shifts": [{"from": "free TaCl5's Ta bonded to 5 Cl", "eV": {"r²SCAN": -0.82, "HSE06": -0.75, "PBEsol": -0.89}, "initial-state_part_in_r²SCAN_eV": -0.65, "final-state_part_in_r²SCAN_eV": -0.17}], "in_r²SCAN": {"bader_charge_without_and_with_the_hole_e": [2.97, 2.87], "species'_gain_of_bader_electrons_with_the_hole": 0.41, "correction_for_the_hole's_images_already_included_eV": 2.17}}, {"line": "Hf 4f7/2", "atom": "Hf2", "which_is": "Hf in Cl3H4HfO4Ta, bonded to 2 O and 3 Cl, and to O of the surface", "atoms_like_it_with_itself": 1, "bond_lengths_ang": {"O": [2.15, 2.21], "Cl": [2.35, 2.35, 2.39], "surface O": [2.24]}, "height_over_the_clean_face's_outermost_heavy_atom_ang": 2.0, "binding_energy_eV": {"r²SCAN": 23.2, "HSE06": 23.22, "PBEsol": 22.73}, "shifts": [{"from": "free HfCl4's Hf bonded to 4 Cl", "eV": {"r²SCAN": -1.07, "HSE06": -1.05, "PBEsol": -1.16}, "initial-state_part_in_r²SCAN_eV": -0.39, "final-state_part_in_r²SCAN_eV": -0.68}], "in_r²SCAN": {"bader_charge_without_and_with_the_hole_e": [2.51, 2.57], "species'_gain_of_bader_electrons_with_the_hole": 0.17, "correction_for_the_hole's_images_already_included_eV": 2.26}}, {"line": "Cl 2p3/2", "atom": "Cl3", "which_is": "Cl in Cl3H4HfO4Ta, bonded to Hf", "atoms_like_it_with_itself": 3, "bond_lengths_ang": {"Hf": [2.35]}, "height_over_the_clean_face's_outermost_heavy_atom_ang": 2.1, "binding_energy_eV": {"r²SCAN": 204.65, "HSE06": 204.68, "PBEsol": 204.63}, "shifts": [{"from": "free HfCl4's Cl bonded to Hf", "eV": {"r²SCAN": -1.48, "HSE06": -1.47, "PBEsol": -1.51}, "initial-state_part_in_r²SCAN_eV": -0.82, "final-state_part_in_r²SCAN_eV": -0.66}], "in_r²SCAN": {"bader_charge_without_and_with_the_hole_e": [-0.63, 0.1], "species'_gain_of_bader_electrons_with_the_hole": 0.09, "range_of_the_like_atoms'_initial-state_shifts_from_this_one_eV": [-0.07, 0.04], "correction_for_the_hole's_images_already_included_eV": 2.27}}, {"line": "O 1s", "atom": "O4", "which_is": "O in Cl3H4HfO4Ta, bonded to H and Ta", "atoms_like_it_with_itself": 2, "bond_lengths_ang": {"H": [1.0], "Ta": [1.83]}, "hydrogen_bonds": ["donated to O, 1.56 Å from the H"], "height_over_the_clean_face's_outermost_heavy_atom_ang": 0.8, "binding_energy_eV": {"r²SCAN": 537.54, "HSE06": 537.54, "PBEsol": 537.51}, "shifts": [{"from": "the substrate's own line", "eV": {"r²SCAN": -0.43, "HSE06": -0.41, "PBEsol": -0.43}, "initial-state_part_in_r²SCAN_eV": 0.27, "final-state_part_in_r²SCAN_eV": -0.7}, {"from": "free H2O's O bonded to 2 H", "eV": {"r²SCAN": -2.36, "HSE06": -2.36, "PBEsol": -2.39}, "initial-state_part_in_r²SCAN_eV": 0.86, "final-state_part_in_r²SCAN_eV": -3.22}], "in_r²SCAN": {"bader_charge_without_and_with_the_hole_e": [-1.2, -0.75], "species'_gain_of_bader_electrons_with_the_hole": 0.19, "range_of_the_like_atoms'_initial-state_shifts_from_this_one_eV": [0.0, 0.2], "correction_for_the_hole's_images_already_included_eV": 2.16}}, {"line": "O 1s", "atom": "O5", "which_is": "O in Cl3H4HfO4Ta, bonded to H, Ta and Hf", "atoms_like_it_with_itself": 2, "bond_lengths_ang": {"H": [0.96], "Ta": [2.13], "Hf": [2.15]}, "height_over_the_clean_face's_outermost_heavy_atom_ang": 2.7, "binding_energy_eV": {"r²SCAN": 538.18, "HSE06": 538.22, "PBEsol": 538.13}, "shifts": [{"from": "the substrate's own line", "eV": {"r²SCAN": 0.21, "HSE06": 0.27, "PBEsol": 0.19}, "initial-state_part_in_r²SCAN_eV": 0.38, "final-state_part_in_r²SCAN_eV": -0.17}, {"from": "free H2O's O bonded to 2 H", "eV": {"r²SCAN": -1.72, "HSE06": -1.68, "PBEsol": -1.77}, "initial-state_part_in_r²SCAN_eV": 0.97, "final-state_part_in_r²SCAN_eV": -2.69}], "in_r²SCAN": {"bader_charge_without_and_with_the_hole_e": [-1.27, -0.87], "species'_gain_of_bader_electrons_with_the_hole": 0.18, "range_of_the_like_atoms'_initial-state_shifts_from_this_one_eV": [0.0, 0.3], "correction_for_the_hole's_images_already_included_eV": 2.27}}, {"line": "O 1s", "atom": "O6", "which_is": "surface O bonded to Si, and to Ta and Hf of the species", "atoms_like_it_with_itself": 1, "bond_lengths_ang": {"Si": [1.64], "species Ta": [2.16], "species Hf": [2.24]}, "height_over_the_clean_face's_outermost_heavy_atom_ang": 0.2, "binding_energy_eV": {"r²SCAN": 537.47, "HSE06": 537.51, "PBEsol": 537.47}, "shifts": [{"from": "the substrate's own line", "eV": {"r²SCAN": -0.5, "HSE06": -0.44, "PBEsol": -0.47}, "initial-state_part_in_r²SCAN_eV": 0.22, "final-state_part_in_r²SCAN_eV": -0.72}], "in_r²SCAN": {"bader_charge_without_and_with_the_hole_e": [-1.48, -0.87], "correction_for_the_hole's_images_already_included_eV": 2.13}}, {"line": "O 1s", "atom": "O7", "which_is": "surface O bonded to Si, and to Ta of the species", "atoms_like_it_with_itself": 1, "bond_lengths_ang": {"Si": [1.63], "species Ta": [1.9]}, "height_over_the_clean_face's_outermost_heavy_atom_ang": -0.4, "binding_energy_eV": {"r²SCAN": 537.56, "HSE06": 537.57, "PBEsol": 537.55}, "shifts": [{"from": "the substrate's own line", "eV": {"r²SCAN": -0.41, "HSE06": -0.38, "PBEsol": -0.4}, "initial-state_part_in_r²SCAN_eV": 0.33, "final-state_part_in_r²SCAN_eV": -0.74}], "in_r²SCAN": {"bader_charge_without_and_with_the_hole_e": [-1.39, -0.81], "correction_for_the_hole's_images_already_included_eV": 2.1}}], "agreement_of_the_functionals": {"shifts_whose_sign_they_agree_on": 9, "shifts_whose_sign_they_disagree_on": 0, "their_mean_span": "0.07 eV, or 7% of the shifts' mean size"}, "clean_face's_top_atoms'_binding_energies_in_r²SCAN_eV": ["O bonded to H and Si, 0.3 Å deep: 538.52", "O bonded to 2 Si, 1.3 Å deep: 538.13", "O bonded to 2 Si, 1.9 Å deep: 538.04", "O bonded to 2 Si, 2.9 Å deep: 537.98"], "structure": {"about": "In Å, with z along the outward normal. The atoms with lines are numbered, and the rest of the species and the slab's nearest atoms follow.", "cell_ang": [[12.857, 0.0, 0.0], [-2.052, 12.692, 0.0], [0.0, 0.0, 23.0]], "atoms": ["Ta1 0.00 0.00 0.00", "Hf2 2.16 2.15 0.92", "Cl3 4.40 1.46 0.97", "O4 0.66 -1.67 -0.33", "O5 1.44 0.23 1.55", "O6 1.72 0.94 -0.91", "O7 -1.17 0.21 -1.48", "O -0.01 2.04 0.55", "H -0.54 2.24 1.34", "H 1.41 -2.24 -0.68", "O -1.31 -0.34 1.30", "H -1.25 -0.54 2.24", "H 2.10 -0.47 1.66", "Cl 2.19 4.23 -0.24", "Cl 1.77 3.03 3.07", "O 2.49 -3.08 -1.42", "Si -1.59 -0.36 -2.95", "Si 2.12 1.34 -2.44", "H -1.08 3.29 -0.63", "H 3.43 -2.97 -1.19", "H 3.51 6.20 -0.74", "O 0.86 2.21 -2.95", "O -0.76 -1.72 -3.16", "O -1.13 0.75 -4.03", "O 3.46 2.23 -2.43", "O -3.15 -0.72 -3.12", "O 2.32 0.07 -3.43", "Si 2.16 -3.61 -2.94", "O -1.80 3.79 -1.04", "O 0.60 -3.91 -3.11", "O 3.79 6.73 -1.50", "Si -0.35 2.17 -4.02", "O 2.24 5.51 -3.38", "O -0.25 5.46 -2.45", "O 2.65 -2.48 -4.00", "Si 3.73 5.96 -2.94"]}, "run_times": ["the ground state of a slab in VASP, in PBEsol and then r²SCAN and then HSE06, with its answer to a field (123 atoms): 1,004 s on 16 vCPUs (AMD EPYC).", "a core hole of a slab in VASP, in PBEsol and then r²SCAN and then HSE06, 7 runs (123 atoms): 917 to 1,754 s each on 16 vCPUs (AMD EPYC, Intel Xeon)."]}